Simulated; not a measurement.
{"formula": "Fe2P", "space_group": "P-62m", "property": "magnetocrystalline anisotropy and orbital moments", "method": {"name": "r²SCAN with spin–orbit coupling, in the projected form, by second variation, summed by tetrahedra, without the spins' canting", "program": "dft", "known_error": "On 20 ferromagnetic metals in our tests, given their measured structures and orders, it had the measured easy direction for 16 and the anisotropy constant within a factor of two for 10, but another order can reverse its sign. r²SCAN has no unique form for spins that can tilt. On 60 random magnets with small cells, in the DFT code but with smearing, older PAW data and coarser k-meshes, the spin–orbit part in its multicollinear form, which we trust less, differed from the projected form's by a median of 21%, and had the other sign for 6."}, "notes": ["The anisotropy field is 2K/M, the magnetic hardness is √(K/μ₀M²), and the bound on the energy product is for a coercivity as large as that field.", "The anisotropy is for 0 K, and includes the dipolar energy. We haven't tested the orbital moments against measurements.", "An element's sites are numbered as they come in the structure.", "The remaining notes are on the crystal's structure and ground state.", "A real form can lie above another if it is made at high pressure or temperature. DFT can also misrank two forms, as r²SCAN puts rutile above anatase, and hcp Co above bcc.", "r²SCAN puts the magnetic metals Cr, Fe and Co too low in energy beside many of their compounds, so one that has been made can seem unstable, most of all where that element is among its competing phases.", "A non-collinear magnetic order, of which none was calculated, may be lower.", "r²SCAN can give a metal moments that are too large, or that the real one lacks, and can choose the wrong order."], "caution": "The crystal's structure or ground state is in some doubt; see the notes after the results.", "values": {"anisotropy_constant_MJ_per_m3": 1.26, "anisotropy_energy_meV_per_magnetic_atom": 0.13, "easy_axis": "c", "direction_is_clear_of_the_k_point_error": true, "anisotropy_field_T": 2.8, "magnetic_hardness_parameter": 1.13, "bound_on_the_energy_product_kJ_per_m3": 247, "spin_magnetisation_T": 1.11, "orbital_moments_μB": {"spins along c": {"Fe1": 0.063, "Fe2": 0.023}, "spins along a": {"Fe1": 0.041, "Fe2": 0.02}}}, "measured": ["The measured direction of the moments is along c, at 10 K, by neutron diffraction, on a powder (Cedervall et al., Physical Review B, 2019).", "The measured magnetocrystalline anisotropy constant is 2.32 MJ/m³, at 4.2 K, by magnetisation measurements, on a single crystal (Fujii et al., Journal of the Physical Society of Japan, 1977).", "A measured direction is that of the real order, which may not be the calculated one, and can change with temperature.", "Measured: magnetic anisotropy constant 2.3 MJ/m³ (hexagonal, 4.2 K).", "Measured: saturation moment per atom 0.9567 μB (hexagonal Fe2P type, magnetisation).", "Measured: saturation moment per atom 0.98 μB (single crystal, 4.2 K, magnetization along the principal axes).", "Measured: saturation moment per atom 0.98 μB (hexagonal)."], "structure": {"cell": {"a": 5.783, "c": 3.403}, "sites": [["Fe", "3f", 0.413, 0, 0], ["Fe", "3g", 0.7429, 0, 0.5], ["P", "1a", 0, 0, 0], ["P", "2d", "1/3", "2/3", 0.5]], "relaxed_in": "r²SCAN", "starting_structure": "a measured one from the Crystallography Open Database"}, "ground_state": {"method": "r²SCAN", "program": "dft", "energy_above_hull_meV_per_atom": 19, "magnetic_order": "ferromagnetic"}, "notes_on_the_results": {"notes": ["Spin–orbit coupling is added to the collinear state by second variation. In r²SCAN the spin moments within atomic spheres are Fe1 2.45, Fe2 0.85, P1 −0.05, P2 −0.05 μB.", "The easy axis is c. Spins at right angles to it, along a, cost 0.129 meV per magnetic atom more, so K = 1.26 MJ/m³, to within about 0.04 from the k-points and how they are summed.", "In meV per magnetic atom, the energy along a less that along c is made of +0.137 from spin–orbit coupling in second variation with smearing, −0.006 from removing the smearing and −0.001 from the dipolar fields between the atoms (without a sample's shape). Half the change in each element's spin–orbit energy is Fe +0.135, P +0.000. That splits what two elements cause together equally between them, and would add up to the first part if second order were exact.", "Orbital moments are means over a site's atoms, projected on orthogonalised (Löwdin) atomic orbitals, in second variation, and positive where parallel to the atom's spin.", "The dipolar part is summed over the spin density of the run without spin–orbit coupling. It leaves out each atom's field on itself, taking an atom to be all the points that lie nearest to it.", "In its projected form, r²SCAN sees the spin density only along the direction that is being tested, so a tilt of the spins away from that direction has no exchange field. Symmetry lets the spins cant when they lie along some of these directions. The projected form leaves out the energy of that canting, which can exceed the whole anisotropy, and reverse its sign.", "The finest k-mesh has 4,312 points. The directions' energies are summed on it by tetrahedra, which have no smearing but converge more slowly with the k-mesh. The density, the spin and orbital moments and the elements' shares have a Gaussian smearing of 0.1 eV. The PAW data and the cutoff, of 561 eV, are the defaults of the DFT code.", "The remaining notes are on the crystal's structure and ground state.", "Another structure of this formula, one built by analogy with a form of Co₂P, in space group Pnma, lies 12 meV per atom below the crystal."]}, "run_times": {"this_property": ["r²SCAN single point (9 atoms, 539 k-points, spin-polarised): 33 s on 4 vCPUs (Intel Xeon).", "NumPy and SciPy, dipolar sum over the spin density: 5 s on 4 vCPUs (Intel Xeon).", "r²SCAN single point with force-theorem magnetic anisotropy, continued from the converged state (9 atoms, 539 k-points, 4,312-point k-mesh for the non-self-consistent bands, spin-polarised): 4.6 min on 4 vCPUs (Intel Xeon).", "Together these used 21 vCPU-minutes."]}}